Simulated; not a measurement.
{"formula": "BaMgZnIn2", "space_group": "I-4m2", "property": "plasma frequency and Fermi velocity", "method": {"name": "r²SCAN", "program": "The DFT code and BoltzTraP2 26.3.1", "known_error": "In our tests on 28 metals, its plasma frequencies missed the measured ones by 13% in the median and were mostly too high, most of all in the magnets Fe and FeSn, at 1.7 and 2.6 times the measured."}, "notes": ["BoltzTraP2 interpolated the bands from 153 irreducible k-points. The sums over the Fermi surface are at 300 K, without spin–orbit coupling. The plasma frequency is Drude's, unscreened. All electrons are taken to have one mean free path λ, which isn't calculated. Correlations that make electrons heavier are left out."], "structure": {"cell": {"a": 4.788, "c": 12.102}, "sites": [["Ba", "2a", 0, 0, 0], ["Mg", "2c", 0, 0.5, 0.25], ["Zn", "2d", 0, 0.5, 0.75], ["In", "4e", 0, 0, 0.3795]], "relaxed_in": "r²SCAN", "starting_structure": "a calculated one from the Alexandria database"}, "values": {"plasma_frequency_eV": 4.75, "rms_fermi_velocity_1e5_m_per_s": 7.76, "resistivity_times_mean_free_path_1e-16_ohm_m2": 17.5, "lowest_plasma_frequency_eV": 4.58, "highest_plasma_frequency_eV": 5.08, "resistivity_times_mean_free_path_along_best_axis_1e-16_ohm_m2": 16.6, "resistivity_times_mean_free_path_along_worst_axis_1e-16_ohm_m2": 17.9}, "ground_state": {"method": "r²SCAN", "program": "dft", "energy_above_hull_meV_per_atom": 68, "magnetic_order": "none"}, "notes_on_the_results": {"notes": ["The plasma frequency is 4.58 eV in the ab plane and 5.08 along c, with a root mean square of 4.75. On their own k-mesh, these sums have 0.40 states per eV and atom at the Fermi level.", "The resistivity times λ is 17.9 × 10⁻¹⁶ Ω m² in the ab plane and 16.6 along c, with a harmonic mean of 17.5."]}, "run_times": {"this_property": ["r²SCAN single point with band energies, 2 runs (5 atoms, 400 k-points): 14 s (bands at 60 k-points) and 22 s (bands at 153 k-points) on 4 vCPUs (AMD EPYC).", "r²SCAN single point with band energies (5 atoms, 400 k-points, bands at 320 k-points): 9 s on 16 vCPUs (AMD EPYC).", "BoltzTraP2, band interpolation and Boltzmann transport, 2 runs (5 atoms, 3 bands): 9 s (60 irreducible k-points) and 10 s (153 irreducible k-points) on 4 vCPUs (AMD EPYC).", "Together these used 6.1 vCPU-minutes."]}}